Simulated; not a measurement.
{"formula": "La2Ta3Ge4", "space_group": "P2_1/c", "property": "electric field gradients and quadrupole couplings", "method": {"name": "r²SCAN", "program": "dft", "known_error": "In our tests on 74 crystals, 83 quadrupole couplings of various elements lay typically 10% from the measured ones, and within 25% four times in five, though small ones can be far off."}, "notes": ["The gradients are for atoms at rest. Vzz is the tensor's principal value of largest size. A coupling is the size of eQVzz/h, for the isotope's tabulated quadrupole moment Q (Stone, IAEA, INDC(NDS)-0833, 2021). A site's number counts its element's sites in the structure's order.", "Spin–orbit coupling is left out, which can move the gradients at and beside Ta. In our tests it moved some heavy elements' by next to nothing, and Bi's in Bi₂Se₃ by over half."], "structure": {"cell": {"a": 7.31, "b": 7.283, "c": 7.218, "beta": 109.43}, "sites": [["La", "4e", 0.319, 0.1661, 0.4427], ["Ta", "2a", 0, 0, 0], ["Ta", "4e", 0.2364, 0.6685, 0.2522], ["Ge", "4e", 0.0042, 0.1339, 0.6338], ["Ge", "4e", 0.4019, 0.5483, 0.6301]], "relaxed_in": "r²SCAN", "starting_structure": "a guess, made by putting other elements into a known structure and scaling its cell"}, "values": {"sites": {"La": {"Vzz_1e21_V_per_m2": 10.7, "asymmetry": 0.58, "Vzz_axis": "at 62° to its shortest bond (to Ge)", "isotope": "139La", "quadrupole_coupling_size_MHz": 53.2, "highest_NQR_line_MHz": 11.0}, "Ta1": {"Vzz_1e21_V_per_m2": -11.3, "asymmetry": 0.7, "isotope": "181Ta", "quadrupole_coupling_size_MHz": 864, "highest_NQR_line_MHz": 176}, "Ta2": {"Vzz_1e21_V_per_m2": 6.93, "asymmetry": 0.77, "isotope": "181Ta", "quadrupole_coupling_size_MHz": 531, "highest_NQR_line_MHz": 107}, "Ge1": {"Vzz_1e21_V_per_m2": 7.95, "asymmetry": 0.54, "isotope": "73Ge", "quadrupole_coupling_size_MHz": 37.7, "highest_NQR_line_MHz": 6.13}, "Ge2": {"Vzz_1e21_V_per_m2": 7.01, "asymmetry": 0.08, "isotope": "73Ge", "quadrupole_coupling_size_MHz": 33.2, "highest_NQR_line_MHz": 5.53}}}, "ground_state": {"method": "r²SCAN", "program": "dft", "energy_above_hull_meV_per_atom": 70, "magnetic_order": "none"}, "notes_on_the_results": {"notes": ["At Ta1, Ta2, Ge1 and Ge2, a coarser mesh of k-points may change the gradient by up to a quarter, or by 0.04 × 10²¹ V/m² where it is small."]}, "run_times": {"this_property": ["r²SCAN single point with electric field gradients, 2 runs (18 atoms): 35 s (240 k-points) and 69 s (540 k-points) on 16 vCPUs (Intel Xeon)."]}}